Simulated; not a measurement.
{"formula": "MgTiZn6", "space_group": "P4/mmm", "property": "relaxed structure and formation energy", "method": {"name": "r²SCAN", "program": "dft", "known_error": "On alloys and other crystals with few anions or none in our tests, it missed measured formation enthalpies by 0.05 eV per atom and volumes by 1.5% on average. Its competing phases and elements may have used any of our builds. Put on one zero, their energies agreed within 0.13 meV per atom in nine of ten, but about one magnetic run in fifty ended in another state."}, "notes": ["A learned potential took the relaxation's first steps, and DFT finished it. No distortion of lower symmetry was looked for, except any that an order of spins or orbitals brings, so the crystal may be unstable against one.", "The hull is built from a list of measured and predicted phases of these elements, in the same method. Most of those were relaxed by a learned potential and then loosely by DFT, which in a few left the potential's cell as it was.", "In our tests the cohesive energies of 22 transition metals missed by 0.4 eV per atom on average, and a compound carries its elements' errors in proportion.", "The states at the Fermi level are averaged over about 0.1 eV.", "A label such as Zn1 counts that element's sites, in the structure's order.", "The formation energy is relative to hcp Mg, ω-Ti (lower in r²SCAN than its usual form) and hcp Zn.", "Our list of phases has no other structure of this formula, so none was compared."], "values": {"formation_energy_eV_per_atom": -0.107, "energy_above_hull_meV_per_atom": 71, "cohesive_energy_eV_per_atom": 2.01, "band_gap_eV": 0.0, "states_at_fermi_level_per_eV_per_atom": 0.52, "unenhanced_sommerfeld_coefficient_mJ_per_K2_per_mol_of_atoms": 1.23, "density_g_per_cm3": 6.37, "volume_Å3_per_atom": 15.12, "magnetic_order": "none", "list_of_orders": [{"order": "spins opposed in all of the Ti–Ti pairs at 7.44 Å (0.2 μB on Ti)", "energy_meV_per_magnetic_atom": -3.0}, {"order": "no moments", "energy_meV_per_magnetic_atom": 0}], "dimensions_of_bonding": 3, "is_polar": false, "nearest_neighbours_Å": {"Ti–Zn": 2.71, "Zn–Zn": 2.71, "Mg–Zn": 2.78}, "neighbours": {"Mg": "12 Zn (8 at 2.78 and 4 at 2.85 Å) [cuboctahedron]", "Ti": "12 Zn (8 at 2.71 and 4 at 2.85 Å) [cuboctahedron]", "Zn1": "8 Zn at 2.78 Å and 4 Mg at 2.85 Å [cuboctahedron]", "Zn2": "8 Zn at 2.71 Å and 4 Ti at 2.85 Å [cuboctahedron]", "Zn3": "2 Ti at 2.71 Å, 8 Zn (2 at 2.71, 2 at 2.78 and 4 at 2.85 Å) and 2 Mg at 2.78 Å [cuboctahedron]"}, "shortest_distances_of_other_pairs_Å": {"Mg–Ti": 3.72}, "lowest_mixture_of_other_formulas": [{"formula": "Ti5Zn39", "space_group": "C2/m", "share_of_atoms": 0.379, "formation_energy_eV_per_atom": -0.119, "structure_is_by_analogy": true}, {"formula": "MgZn2", "space_group": "P6_3/mmc", "share_of_atoms": 0.375, "formation_energy_eV_per_atom": -0.165, "structure_is_from": "the Materials Project"}, {"formula": "TiZn2", "space_group": "P6_3/mmc", "share_of_atoms": 0.246, "formation_energy_eV_per_atom": -0.29, "structure_is_from": "the Materials Project"}], "energy_above_that_mixture_meV_per_atom": 71}, "structure": {"cell": {"a": 4.032, "c": 7.44}, "sites": [["Mg", "1a", 0, 0, 0], ["Ti", "1b", 0, 0, 0.5], ["Zn", "1c", 0.5, 0.5, 0], ["Zn", "1d", 0.5, 0.5, 0.5], ["Zn", "4i", 0, 0.5, 0.2573]], "relaxed_in": "r²SCAN", "before_relaxation": {"source": "a calculated one from the Alexandria database", "space_group": "P4/mmm", "cell": {"a": 4.031, "c": 7.739}, "sites": [["Mg", "1a", 0, 0, 0], ["Ti", "1b", 0, 0, 0.5], ["Zn", "1c", 0.5, 0.5, 0], ["Zn", "1d", 0.5, 0.5, 0.5], ["Zn", "4i", 0, 0.5, 0.2572]]}}, "notes_on_the_results": {"notes": ["This is the lowest state found from eight collinear starts. The list's distances and energies, per Ti, are from rougher runs with fewer k-points, on the structure relaxed from parallel spins. With the two compared states relaxed and with the full k-points, none of them keeps its moments."]}, "run_times": {"relaxation_and_ground_state": ["The learned potential PET-MAD, first guess at the structure, which DFT may not use (8 atoms): 9 s on 4 vCPUs (AMD EPYC).", "r²SCAN single point, 11 runs: from 6 s (8 atoms, 288 k-points, light settings) to 19 s (16 atoms, 144 k-points, spin-polarised, light settings) on 4 vCPUs (AMD EPYC), summing to 2.2 min.", "r²SCAN single point, 4 runs (16 atoms, spin-polarised): from 11 s (144 k-points, light settings) to 27 s (392 k-points) on 16 vCPUs (AMD EPYC), summing to 73 s.", "r²SCAN relaxation, 5 runs: from 10 s (8 atoms, 720 k-points, 7 steps) to 22 s (16 atoms, 392 k-points, 6 steps) on 16 vCPUs (AMD EPYC), summing to 76 s.", "r²SCAN single point with band energies (8 atoms, 384 k-points, bands at 186 k-points): 11 s on 4 vCPUs (AMD EPYC).", "Together these used 50 vCPU-minutes."]}}